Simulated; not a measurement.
{"formula": "Ba3BN3", "space_group": "P4/mmm", "property": "band gap under pressure", "method": {"name": "r²SCAN, from cells of slightly less and more volume with the shape and atoms relaxed, at 0 K", "program": "dft", "known_error": "In our tests of r²SCAN on nine mostly stiff crystals without moments, the gap's dE/d ln V was on average 1.0 eV from the measured one and its dE/dP 7 meV per GPa, though a soft crystal's error per GPa can be many times that."}, "caution": "Some of these results are doubtful; see the notes after them.", "values": {"gap_slope_with_pressure_meV_per_GPa": -41.3, "gap_slope_with_log_volume_eV": 2.5, "least_direct_gap_slope_with_log_volume_eV": 2.46, "hydrostatic_bulk_modulus_GPa": 60.7}, "structure": {"cell": {"a": 4.127, "c": 8.67}, "sites": [["Ba", "1a", 0, 0, 0], ["Ba", "2h", 0.5, 0.5, 0.29], ["B", "1b", 0, 0, 0.5], ["N", "1c", 0.5, 0.5, 0], ["N", "2g", 0, 0, 0.3439]], "relaxed_in": "r²SCAN", "starting_structure": "a calculated one from the Open Quantum Materials Database"}, "ground_state": {"method": "r²SCAN", "program": "dft", "energy_above_hull_meV_per_atom": 8, "band_gap_eV": 0.81, "magnetic_order": "none"}, "notes_on_the_results": {"notes": ["With 2% less and more volume (steps of 0.02 in ln V), and the shape and atoms relaxed, the pressure changes by +1.27 and −1.16 GPa, which is a bulk modulus of 60.7 GPa. Each 1% of volume changes a by 0.39% and c by 0.22%.", "The r²SCAN gap changes by −51 meV when squeezed and by +49 meV when stretched, so dE/d ln V is 2.50 eV and dE/dP is −41.3 meV per GPa.", "The least direct gap changes by −50 meV when squeezed and by +48 meV when stretched, so its dE/d ln V is 2.46 eV and its dE/dP is −40.5 meV per GPa.", "In this method a strain lowers the structure's energy, so it is mechanically unstable, and these results are for it with its symmetry kept.", "The remaining notes are on the crystal's structure and ground state.", "At its size, the gap in r²SCAN is typically 20 to 40% too narrow, by our tests, and can be under half the real one."]}, "run_times": {"this_property": ["r²SCAN relaxation in a fixed cell, 5 runs (7 atoms, 294 k-points): from 9 s (1 step) to 20 s (4 steps) on 4 vCPUs (AMD EPYC), summing to 67 s.", "r²SCAN single point with band energies, 3 runs (7 atoms, 144 k-points, bands at 25 k-points): 7 to 8 s each on 4 vCPUs (AMD EPYC), summing to 23 s.", "Together these used 6.0 vCPU-minutes."]}}